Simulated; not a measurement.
{"material": "amorphous SiO₂/largely crystalline HfO₂ with an oxide layer of 50% Gd and 50% Ti", "family": "dipole layers between amorphous silica and largely crystalline hafnia", "design": {"dopant": "Gd", "codopant": "Ti", "share": 50}, "added_cations_1e14_per_cm2": {"Gd": 3.63, "Ti": 3.63}, "method": "Learned potentials made this structure. NEP89 quenched the two films, and PET-MAD relaxed them, and then, with every mass set to 25 u, melted the middle of the stack at 5000 K, held it at 3200 K for 4.5 ps, cooled it to 1400 K in 9 ps and then to 100 K, and relaxed it. r²SCAN in VASP at 420 eV (PAW, Γ point, dipole correction) then relaxed it for up to 12 steps, towards 0.12 eV/Å. Atoms tagged 0 stayed where the potentials put them, and those tagged 2 moved as one body. A threshold shift is the vacuum step of a blank, which is the same stack with a layer of HfO₂, less this stack's. The learned potential is poor for open 4f shells, so it melted Y in place of Gd, and only the DFT relaxation tells the two apart. There Gd is trivalent, with its 4f electrons held in the core, so their levels are left out of the gap. Our DFT code has no PAW file of Eu, Gd or Yb with 4f in the core, so VASP calculated these cells. The undoped ones are our DFT code's.", "check_against_measurements": "This method missed its check: for six elements, differences between mean shifts were 0.32 V off, where 0.25 was allowed and predicting no change gives 0.44. That supports a large change's direction, and not its size. The other quantities are unchecked. Measured with Gd alone, in other stacks: about −0.35 V from a cap of unknown dose, though +0.11 V without the gate's silicon overlayer (Caraveo-Frescas et al., Applied Physics Letters, 2012). Measured with Ti alone, in other stacks: about +0.25 V for 1 nm of its oxide (Maeng et al., Applied Physics Letters 96, 082905, 2010).", "limits": "There is no silicon channel, gate metal or fixed charge, and the layer was put at the interface by hand. The potentials have no explicit long-range electrostatics. PET-MAD's energies favour large dipoles more than r²SCAN's do, so it probably exaggerates differences between layers. The slab's free faces can set its gap. The melt's height is fixed by an assumed volume for each oxide, which the added thickness mostly repeats.", "note": "This is one small glass. Its step scatters from glass to glass by 0.6 to 1.2 V, depending on the layer, so only the mean of many is a prediction. A state's shares are of its weight inside VASP's PAW spheres, and another division would give other shares.", "zero_of_the_shifts": "The blank only adds HfO₂ to HfO₂, which should shift nothing, yet its vacuum step lies 0.26 ± 0.05 V from that of the stack with no layer, for an unknown cause. So the zero of these shifts is unsure by about that much, and those from the blank were mostly more negative than the measured ones.", "threshold_shift_of_all_cells_V": {"mean": -0.309, "standard_error": 0.072, "cells": 126, "mean_from_the_stack_with_no_layer": -0.04}, "r2SCAN": {"vacuum_step_hafnia_less_silica_eV": -0.985, "slab_gap_eV": 3.138, "highest_filled_state_shares": {"Si": 0.0, "O": 0.9, "Hf": 0.04, "Gd": 0.04, "Ti": 0.03}, "lowest_empty_state_shares": {"Si": 0.0, "O": 0.08, "Hf": 0.04, "Gd": 0.01, "Ti": 0.87}, "threshold_shift_V": -0.434, "largest_force_left_eV_per_angstrom": 0.05, "dopants": {"Gd": {"effective_coordination_number": 5.23, "oxygen_bond_angstrom": 2.283, "share_of_its_oxygens_on_Si": 0.4, "share_of_its_oxygens_on_Hf": 0.6}, "Ti": {"effective_coordination_number": 4.66, "oxygen_bond_angstrom": 1.908, "share_of_its_oxygens_on_Si": 0.21, "share_of_its_oxygens_on_Hf": 0.74}}, "Si_O_Si_bridges": 43, "oxygens_on_one_Si": 10, "O_O_bonds": 0}, "structure_from_the_learned_potentials": {"cell_angstrom": [10.5, 10.5, 29.0], "elements": "Si O O Si Si Si Si O O Si Si O Si O O O O O O Si O O Si O O O O Si O Si O Si O O O O O O Si O O O Si O Si O Si Si O Si O Si Si O O Si O O O O O O O Si O Si O O O O O O O O O Hf Hf Hf O O O Hf O Hf O Hf O Hf Hf Hf O O O Hf O O Hf Hf O O Hf Hf O O O Hf O O Hf O O Hf O O O O O Hf Hf O O Hf O O Hf O O Hf Hf O O O O O O O O O O O Hf O O O O O Gd O Gd O O O Gd O Ti Gd Ti O O O Ti O Ti O O O", "tags": "0001100000110101011101100110010111110111010011111000110111100100101010101212122222122221221121121121212111221112112121221122122221112112112111221111111111111111111111", "positions_angstrom": [[0.76, 0.581, 5.916], [4.452, 4.374, 8.082], [8.65, 3.185, 6.805], [2.397, 3.781, 11.653], [7.978, 4.883, 12.31], [4.683, 7.5, 6.615], [5.706, 1.906, 6.008], [0.191, 9.733, 6.623], [2.17, 0.05, 5.263], [8.631, 1.666, 6.216], [6.225, 6.924, 10.582], [4.77, 6.494, 10.072], [9.533, 9.768, 7.765], [10.018, 5.971, 15.426], [4.379, 6.017, 6.002], [8.727, 3.808, 11.352], [1.183, 1.844, 6.841], [1.554, 0.119, 10.967], [6.899, 5.829, 11.54], [9.995, 3.56, 10.38], [5.341, 3.475, 5.744], [5.694, 10.27, 9.513], [3.567, 5.678, 13.916], [3.704, 10.429, 7.518], [3.813, 7.754, 7.971], [9.641, 8.843, 16.214], [9.058, 5.847, 12.971], [9.352, 4.511, 7.409], [2.787, 3.875, 6.105], [10.416, 5.604, 13.872], [4.206, 8.718, 5.625], [6.279, 4.804, 14.59], [10.185, 9.963, 9.235], [7.215, 3.474, 18.166], [7.745, 8.877, 13.55], [6.951, 0.227, 11.891], [7.197, 1.58, 5.466], [5.962, 8.369, 11.356], [3.182, 4.443, 9.089], [4.519, 7.89, 16.433], [8.646, 0.603, 7.458], [3.573, 4.004, 10.573], [1.56, 3.396, 7.052], [2.054, 3.38, 8.598], [3.4, 7.192, 9.477], [0.908, 4.071, 11.05], [8.242, 10.214, 12.838], [3.017, 0.906, 11.057], [2.731, 8.086, 10.608], [7.62, 7.162, 7.764], [9.89, 1.242, 5.223], [4.726, 0.668, 8.548], [5.715, 9.979, 11.133], [2.548, 2.178, 12.022], [8.622, 8.436, 7.761], [10.452, 0.347, 10.55], [7.213, 7.013, 9.31], [3.668, 1.347, 9.632], [2.845, 4.727, 12.863], [9.582, 4.357, 9.005], [0.354, 4.46, 6.774], [8.838, 0.67, 14.053], [4.675, 0.869, 5.289], [4.265, 4.461, 6.458], [10.161, 1.924, 10.271], [3.661, 10.243, 5.893], [2.477, 5.894, 9.092], [8.454, 5.859, 7.18], [0.902, 6.764, 13.303], [5.608, 1.663, 7.625], [7.18, 4.053, 13.465], [6.298, 7.531, 6.877], [7.502, 6.455, 18.029], [6.522, 1.55, 23.775], [10.098, 5.18, 20.076], [5.084, 1.549, 22.249], [6.079, 1.647, 18.086], [10.34, 5.044, 22.245], [6.196, 10.298, 21.962], [8.967, 5.043, 23.713], [3.671, 6.804, 21.77], [10.334, 1.549, 22.246], [2.255, 3.54, 17.792], [5.082, 8.55, 22.255], [3.669, 10.302, 21.767], [7.67, 10.298, 23.347], [8.929, 3.289, 21.762], [3.473, 6.847, 19.667], [7.672, 6.797, 23.347], [7.673, 3.294, 23.345], [5.212, 10.168, 18.252], [7.059, 8.479, 16.338], [3.711, 8.554, 23.727], [8.628, 7.043, 16.338], [10.103, 6.863, 18.026], [8.922, 6.799, 21.763], [3.568, 10.326, 19.504], [8.837, 10.291, 19.709], [1.27, 8.549, 23.774], [2.288, 5.094, 19.86], [2.42, 6.799, 23.352], [8.684, 3.242, 19.621], [6.205, 3.297, 21.954], [10.042, 1.61, 20.102], [10.179, 10.23, 18.243], [3.466, 3.3, 19.632], [0.956, 3.297, 21.954], [6.528, 5.045, 23.775], [0.944, 8.706, 17.817], [2.348, 10.427, 17.656], [2.2, 6.64, 17.744], [2.421, 3.297, 23.348], [4.892, 1.627, 19.95], [1.916, 8.615, 16.004], [0.949, 6.799, 21.961], [4.752, 8.491, 20.108], [0.947, 10.3, 21.961], [8.778, 6.861, 19.678], [2.417, 10.3, 23.351], [8.963, 8.549, 23.718], [7.528, 5.056, 20.077], [6.012, 8.303, 18.039], [3.712, 1.549, 23.723], [3.678, 3.295, 21.766], [3.061, 0.088, 15.549], [6.197, 6.8, 21.964], [1.276, 5.046, 23.774], [10.334, 8.55, 22.247], [5.089, 5.046, 22.25], [4.494, 1.529, 16.645], [7.105, 5.986, 15.332], [10.012, 8.488, 20.169], [8.919, 10.3, 21.76], [4.87, 4.928, 20.185], [7.593, 8.684, 19.326], [6.523, 8.548, 23.777], [3.38, 7.315, 13.974], [7.583, 1.393, 19.557], [1.27, 1.552, 23.776], [4.799, 3.547, 18.085], [0.866, 5.084, 18.422], [2.402, 1.557, 19.724], [3.716, 5.048, 23.719], [8.963, 1.544, 23.72], [2.522, 2.177, 15.342], [9.576, 10.235, 11.79], [0.847, 1.663, 18.132], [3.135, 5.261, 15.439], [5.851, 8.185, 14.488], [4.205, 10.451, 11.695], [0.326, 4.021, 13.836], [1.789, 10.427, 13.956], [1.946, 8.498, 12.671], [5.019, 6.524, 18.395], [8.95, 0.095, 15.942], [0.614, 1.906, 14.156], [2.994, 7.136, 16.083], [10.075, 3.524, 18.162], [7.588, 0.747, 16.914], [5.376, 3.778, 15.445], [6.228, 4.994, 18.776], [5.186, 5.711, 13.729], [3.8, 3.185, 16.323], [4.578, 9.892, 14.618], [10.357, 1.244, 16.088], [2.295, 8.573, 19.42]]}, "structure_after_r2SCAN": {"cell_angstrom": [10.5, 10.5, 29.0], "elements": "Si O O Si Si Si Si O O Si Si O Si O O O O O O Si O O Si O O O O Si O Si O Si O O O O O O Si O O O Si O Si O Si Si O Si O Si Si O O Si O O O O O O O Si O Si O O O O O O O O O Hf Hf Hf O O O Hf O Hf O Hf O Hf Hf Hf O O O Hf O O Hf Hf O O Hf Hf O O O Hf O O Hf O O Hf O O O O O Hf Hf O O Hf O O Hf O O Hf Hf O O O O O O O O O O O Hf O O O O O Gd O Gd O O O Gd O Ti Gd Ti O O O Ti O Ti O O O", "tags": "0001100000110101011101100110010111110111010011111000110111100100101010101212122222122221221121121121212111221112112121221122122221112112112111221111111111111111111111", "positions_angstrom": [[0.76, 0.581, 5.916], [4.452, 4.374, 8.082], [8.65, 3.185, 6.805], [2.416, 3.798, 11.636], [8.057, 4.877, 12.239], [4.683, 7.5, 6.615], [5.706, 1.906, 6.008], [0.191, 9.733, 6.623], [2.17, 0.05, 5.263], [8.631, 1.666, 6.216], [6.231, 6.91, 10.58], [4.771, 6.485, 10.079], [9.533, 9.768, 7.765], [10.046, 5.982, 15.3], [4.379, 6.017, 6.002], [8.76, 3.739, 11.324], [1.183, 1.844, 6.841], [1.603, 0.149, 10.912], [6.95, 5.806, 11.491], [10.029, 3.546, 10.346], [5.341, 3.475, 5.744], [5.688, 10.239, 9.491], [3.646, 5.713, 13.832], [3.704, 10.429, 7.518], [3.813, 7.754, 7.971], [9.762, 8.88, 16.065], [9.18, 5.855, 12.805], [9.352, 4.511, 7.409], [2.787, 3.875, 6.105], [10.498, 5.619, 13.766], [4.206, 8.718, 5.625], [6.36, 4.865, 14.501], [10.212, 9.943, 9.219], [7.339, 3.554, 18.015], [7.899, 8.811, 13.405], [6.989, 0.201, 11.838], [7.197, 1.58, 5.466], [5.953, 8.352, 11.373], [3.185, 4.442, 9.087], [4.591, 8.098, 16.349], [8.646, 0.603, 7.458], [3.6, 3.996, 10.558], [1.56, 3.396, 7.052], [2.054, 3.38, 8.598], [3.413, 7.194, 9.466], [0.935, 4.072, 11.012], [8.302, 10.209, 12.762], [3.057, 0.928, 11.047], [2.766, 8.137, 10.564], [7.62, 7.162, 7.764], [9.89, 1.242, 5.223], [4.726, 0.668, 8.548], [5.729, 9.964, 11.111], [2.572, 2.195, 12.01], [8.622, 8.436, 7.761], [10.511, 0.364, 10.495], [7.201, 7.033, 9.303], [3.703, 1.382, 9.627], [2.887, 4.76, 12.818], [9.582, 4.357, 9.005], [0.354, 4.46, 6.774], [8.819, 0.679, 13.99], [4.675, 0.869, 5.289], [4.265, 4.461, 6.458], [10.221, 1.926, 10.178], [3.661, 10.243, 5.893], [2.482, 5.896, 9.102], [8.454, 5.859, 7.18], [1.008, 6.771, 13.246], [5.608, 1.663, 7.625], [7.3, 4.083, 13.438], [6.298, 7.531, 6.877], [7.633, 6.557, 17.871], [6.648, 1.654, 23.576], [10.231, 5.293, 19.905], [5.21, 1.653, 22.051], [6.192, 1.742, 17.974], [10.466, 5.148, 22.046], [6.322, 10.402, 21.764], [9.093, 5.147, 23.515], [3.796, 6.908, 21.571], [10.46, 1.652, 22.048], [2.385, 3.657, 17.646], [5.208, 8.654, 22.056], [3.794, 10.406, 21.568], [7.795, 10.401, 23.149], [9.054, 3.393, 21.563], [3.602, 6.937, 19.491], [7.798, 6.9, 23.149], [7.799, 3.398, 23.147], [5.35, 10.275, 18.133], [7.173, 8.578, 16.186], [3.837, 8.658, 23.528], [8.718, 7.124, 16.186], [10.228, 6.954, 17.863], [9.048, 6.903, 21.564], [3.686, 10.412, 19.336], [8.944, 10.405, 19.521], [1.396, 8.653, 23.576], [2.415, 5.19, 19.698], [2.545, 6.903, 23.153], [8.807, 3.338, 19.447], [6.331, 3.401, 21.755], [10.166, 1.707, 19.907], [10.295, 10.305, 18.067], [3.584, 3.403, 19.477], [1.082, 3.4, 21.756], [6.654, 5.149, 23.576], [1.05, 8.781, 17.696], [2.488, 10.465, 17.501], [2.32, 6.741, 17.626], [2.547, 3.4, 23.15], [5.024, 1.738, 19.793], [1.978, 8.665, 15.859], [1.074, 6.902, 21.763], [4.883, 8.572, 19.916], [1.072, 10.404, 21.762], [8.91, 6.971, 19.502], [2.543, 10.404, 23.152], [9.089, 8.652, 23.519], [7.672, 5.158, 19.905], [6.132, 8.418, 17.895], [3.838, 1.653, 23.525], [3.804, 3.399, 21.567], [3.228, 0.172, 15.452], [6.323, 6.903, 21.765], [1.402, 5.15, 23.576], [10.459, 8.653, 22.048], [5.214, 5.15, 22.052], [4.585, 1.601, 16.552], [7.148, 6.092, 15.207], [10.143, 8.591, 19.975], [9.045, 10.403, 21.562], [4.989, 5.044, 20.003], [7.732, 8.782, 19.152], [6.649, 8.652, 23.579], [3.498, 7.358, 13.887], [7.703, 1.511, 19.438], [1.396, 1.656, 23.577], [4.92, 3.641, 17.943], [0.982, 5.19, 18.275], [2.554, 1.65, 19.533], [3.842, 5.151, 23.521], [9.088, 1.647, 23.522], [2.586, 2.217, 15.28], [9.651, 10.301, 11.759], [0.973, 1.763, 17.926], [3.245, 5.328, 15.371], [5.945, 8.228, 14.322], [4.234, 10.461, 11.674], [0.426, 4.051, 13.724], [1.942, 10.486, 13.878], [2.002, 8.556, 12.633], [5.152, 6.628, 18.213], [9.024, 0.113, 15.857], [0.692, 1.909, 14.015], [3.109, 7.244, 15.97], [10.194, 3.648, 18.001], [7.705, 0.784, 16.899], [5.475, 3.838, 15.362], [6.357, 5.1, 18.606], [5.254, 5.707, 13.595], [3.878, 3.279, 16.234], [4.727, 10.004, 14.482], [10.419, 1.287, 15.94], [2.426, 8.665, 19.276]]}, "run_times": ["melt and quench of 2 cells with the learned potential PET-MAD, 64 runs (166 atoms): 3,699 to 5,642 s each on 4 vCPUs (AMD EPYC).", "r²SCAN relaxation in VASP, 128 runs (166 atoms): 1,316 to 18,866 s each on 16 vCPUs (AMD EPYC, Intel Xeon).", "HSE06 single point in VASP, 4 runs (166 atoms): 1,279 to 2,992 s each on 16 vCPUs (AMD EPYC, Intel Xeon)."]}